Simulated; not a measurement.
{"formula": "MoSe2", "space_group": "R3m", "property": "point defect", "of": {"defect": "Se vacancy", "site": ["Se", "3a", 0, 0, 0.4178]}, "method": {"name": "HSE06 supercell at one k-point, with the atoms held where r²SCAN+rVV10 left them after a search in PBEsol, and corrected for its size", "program": "VASP 6.6.1, with our DFT code for the band gap and the permittivities, our DFT code for the step to the valence-band top, and pydefect 0.10.1 for the correction", "known_error": "Seven anion vacancies' levels were 0.5 eV from measured ones on average. Any check of this hybrid's levels against measurement, here or in the notes, used r²SCAN's step from the supercell's highest filled level to the valence-band top. None was repeated with the hybrid's own step, which is used here. That step is calculated in our DFT code, and is taken to be the same in VASP."}, "notes": ["Charges from +2 to −2 were calculated, in a supercell of 48 atoms whose images lie 10.1 Å apart. There, at one mean-value k-point, away from Γ, VASP relaxed eleven defect structures with PBEsol, and then, with r²SCAN+rVV10, the best at each charge that the defect held. A relaxation stops, often at its first step in the second functional, once it is predicted to gain under 4 meV more in the first or 8 meV in the second, and that gain is counted. One that runs out of steps may have up to 50 meV left. The size correction (after Kumagai and Oba) uses a static permittivity of 6.9 to 16.4 by axis. Of two sites it is on the one that is lowest at a charge of +2, by 0.03 eV in PBEsol. Its other charges were started only there, and on another site its levels may differ.", "Each charge's spin was chosen in PBEsol, at a k-point that splits degenerate levels, so a higher one may be the true one."], "caution": "Some of these results are doubtful; see the notes after them.", "structure": {"cell": {"a": 3.308, "c": 19.602}, "sites": [["Mo", "3a", 0, 0, 0], ["Se", "3a", 0, 0, 0.2489], ["Se", "3a", 0, 0, 0.4178]], "relaxed_in": "r²SCAN+rVV10", "starting_structure": "a calculated one from the Open Quantum Materials Database"}, "values": {"host_band_gap_eV": 1.41, "stable_charges": [0, -1, -2], "transition_levels": [{"charges": "0/-1", "above_valence_band_eV": 0.76, "below_conduction_band_eV": 0.65}, {"charges": "-1/-2", "above_valence_band_eV": 1.2, "below_conduction_band_eV": 0.21}]}, "ground_state": {"method": "r²SCAN+rVV10", "program": "our DFT code", "energy_above_hull_meV_per_atom": 0, "magnetic_order": "none"}, "notes_on_the_results": {"notes": ["VASP then ran HSE06 on four of the defect's structures and on the perfect cell, with the atoms held. Those are the states that were stable in r²SCAN or might become so, and the hybrid hasn't tested any other charge. The valence-band top is the perfect cell's highest level, moved by HSE06's own step from its k-point to the true top, and the gap of 1.4 eV is HSE06's by our DFT code. The step from the perfect cell's highest filled level to the valence-band top is 0.47 eV, by two HSE06 runs in our DFT code on r²SCAN+rVV10's structures: the perfect supercell at its one k-point, and the crystal's own cell on a k-mesh. Having only one k-point shifts that level, usually downwards through the exact exchange, and counting the step from it cancels that error.", "As the Fermi level rises through the gap, the defect's charge goes from 0 to −1, then −2. (0/−1) lies 0.76 eV above the valence-band top and 0.65 eV below the conduction-band bottom. (−1/−2) lies 1.20 eV above the valence-band top and 0.21 eV below the conduction-band bottom. No positive state was found to be stable in the gap (though the crossing (+1/0) lies only 0.26 eV inside the valence band).", "Counting from the valence-band top, the study from r²SCAN+rVV10's energies, in the same gap, has (0/−1) at 0.86 eV; (−1/−2) at 1.29 eV.", "At a charge of 0, its 3 nearest Mo (at first 2.53 Å away) move by under 0.05 Å on average. At a charge of −1, with one unpaired electron and 79% of the atoms' spin on three Mo, its 3 nearest Mo (at first 2.53 Å away) move by under 0.05 Å on average. At a charge of −2, with two unpaired electrons and 74% of the atoms' spin on three Mo, its 3 nearest Mo (at first 2.53 Å away) move about 0.05 Å outwards.", "That near the conduction-band bottom, and at so high a charge, (−1/−2) may not lie in the gap at all, given the error of the correction for the cell's size.", "The remaining notes are on the crystal's structure and ground state.", "At its size, the gap in r²SCAN+rVV10 is typically 20 to 40% too narrow, by our tests, and can be under half the real one."]}, "run_times": {"this_property": ["Our DFT code, r²SCAN single point, 2 runs (3 atoms): 2 s (196 k-points) and 3 s (722 k-points) on 4 vCPUs (AMD EPYC).", "Our DFT code, r²SCAN single point with band energies, 4 runs (3 atoms): from 3 s (196 k-points, bands at 19 k-points) to 4 s (432 k-points, bands at 4 k-points) on 4 vCPUs (AMD EPYC), summing to 14 s.", "Our DFT code, HSE06 single point with band energies (3 atoms, 256 k-points, bands at 4 k-points): 20 s on 16 vCPUs (AMD EPYC).", "Our DFT code, r²SCAN DFPT Γ-point phonons, permittivity and Born charges with their ground state (3 atoms, 256 k-points, 256-point k-mesh for the density and further k-points of its own for the field's response): 13 s on 4 vCPUs (AMD EPYC).", "pydefect, finite-size charge corrections, 15 runs: 2 to 3 s each on 4 vCPUs, summing to 32 s.", "Our DFT code, HSE06 single point of the perfect supercell for the step to the valence-band top (48 atoms, 1 k-point): 12 s on 16 vCPUs (Intel Xeon).", "Our DFT code, HSE06 single point with band edges for the step to the valence-band top (3 atoms, 324 k-points): 8 s on 16 vCPUs (Intel Xeon).", "Its runs, timed or not, include those on the perfect crystal, and the semilocal search for the defect's structures."]}}